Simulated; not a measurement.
{"formula": "C15H8BrCl2FO", "space_group": "Pc", "property": "band gap", "method": {"name": "HSE06, without phonons or spin–orbit coupling, but for the values that name the coupling", "program": "dft", "known_error": ""}, "notes": ["HSE06's band edges were sought on its k-mesh, at points where the ground state's bands lie at or near their edges, and where its own levels pointed to a narrower gap. So a place that symmetry doesn't fix is usually taken from those bands, and is only rough.", "Coordinates of k are in the reciprocal axes of the conventional cell."], "structure": {"cell": {"a": 6.586, "b": 14.245, "c": 7.399, "beta": 95.31}, "sites": [["C", "2a", 0, 0.0061, 0], ["C", "2a", 0.0916, 0.1846, 0.5496], ["C", "2a", 0.1226, 0.2867, 0.5952], ["C", "2a", 0.1898, 0.0206, 0.5812], ["C", "2a", 0.234, 0.1153, 0.6049], ["C", "2a", 0.2907, 0.3367, 0.5201], ["C", "2a", 0.3766, 0.3035, 0.3742], ["C", "2a", 0.5465, 0.3051, 0.0959], ["C", "2a", 0.5412, 0.3374, 0.2752], ["C", "2a", 0.7037, 0.3304, 0.994], ["C", "2a", 0.7006, 0.3952, 0.3501], ["C", "2a", 0.8626, 0.3862, 0.071], ["C", "2a", 0.8601, 0.4183, 0.2485], ["C", "2a", 0.8586, 0.0629, 0.4427], ["C", "2a", 0.9022, 0.1569, 0.468], ["H", "2a", 0.3009, 0.0321, 0.1283], ["H", "2a", 0.3057, 0.2392, 0.319], ["H", "2a", 0.4241, 0.2604, 0.0373], ["H", "2a", 0.7059, 0.3065, 0.8554], ["H", "2a", 0.7032, 0.4195, 0.4886], ["H", "2a", 0.7875, 0.2088, 0.4254], ["H", "2a", 0.988, 0.4038, 0.9921], ["H", "2a", 0.9835, 0.462, 0.3076], ["O", "2a", 1.007, 0.3241, 0.6927], ["Br", "2a", 0.3564, 0.4527, 0.6342], ["Cl", "2a", 0.4659, 0.1445, 0.7207], ["Cl", "2a", 0.9386, 0.123, 0.9752], ["F", "2a", 0.6762, 0.0379, 0.363]], "relaxed_in": "r²SCAN+rVV10", "starting_structure": "a measured one from the Crystallography Open Database"}, "values": {"band_gap_eV": 3.3, "gap_type": "indirect", "valence_top_at": "zone-boundary point k = (0, 0.5, 0)", "conduction_bottom_at": "near k = (0.36, 0.02, 0.39)", "least_direct_gap_eV": 3.33, "least_direct_gap_at": "near k = (0.12, 0, 0.19)", "band_gap_with_spin_orbit_eV": 3.29}, "ground_state": {"method": "r²SCAN+rVV10", "program": "dft", "energy_above_hull_meV_per_atom": 278, "band_gap_eV": 2.57, "magnetic_order": "none"}, "notes_on_the_results": {"notes": ["The gap with spin–orbit coupling is HSE06's, less the 0.01 eV that the coupling takes from the gap in r²SCAN on this structure.", "The remaining notes are on the crystal's structure and ground state.", "Its volume ends 5% smaller than in the measured structure from which it began. The calculation leaves out thermal and zero-point expansion."]}, "run_times": {"this_property": ["HSE06 single point with band energies (56 atoms, 18 k-points, bands at 8 k-points): 63 s on 32 vCPUs (Intel Xeon).", "r²SCAN single point, 2 runs (56 atoms): 17 s (18 k-points) and 38 s (60 k-points) on 16 vCPUs (Intel Xeon).", "r²SCAN single point with band energies, 3 runs (56 atoms, 18 k-points): from 20 s (bands at 37 k-points) to 38 s (bands at 25 k-points) on 16 vCPUs, summing to 95 s.", "r²SCAN+SOC single point with band energies (56 atoms, 18 k-points, with a search for the band edges over many further k-points): 9.5 min on 16 vCPUs (Intel Xeon).", "Together these used 3.8 vCPU-hours.", "Of these, the runs added for a study of the band edges with spin–orbit coupling (methods run: r²SCAN, r²SCAN+SOC) used 3.2 vCPU-hours.", "A calculation may also rest on runs that weren't added for it."]}}